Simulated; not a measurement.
{"formula": "Sc2Mn3Si", "space_group": "C2", "property": "Bader charges", "method": {"name": "r²SCAN, with Bader's analysis of the density", "program": "our DFT code", "known_error": "In our tests on over 100 crystals, our DFT code's and VASP's mean charges of an element differed by 0.01 e in the median, and by about 0.3 e at most, in perchlorates, where our DFT code's match a calculation with all the electrons."}, "notes": ["Sites are numbered by element in the order of the structure's list, and are given only where an element's atoms differ by 0.05 e or more.", "A Bader charge is not an oxidation state: in a salt it's usually smaller, and in an alloy it also counts how the atoms share the space.", "Our own script averages the atoms' charges, and gives any maximum of the density on a bond between two like atoms of a non-metal or metalloid to those atoms.", "Electrons between the atoms, as in an electride, count as an atom's unless the density has a maximum there.", "The remaining notes are on the crystal's structure and ground state.", "r²SCAN can give a metal moments that are too large, or that the real one lacks, and can choose the wrong order.", "r²SCAN's large moments on Mn made several metals' volumes over 5% too large in our tests."], "caution": "The crystal's structure or ground state is in some doubt; see the notes after the results.", "structure": {"cell": {"a": 8.892, "b": 5.205, "c": 5.138, "beta": 123.96}, "sites": [["Sc", "4c", 0.1264, 0, 0.881], ["Mn", "2a", 0, 0.4995, 0], ["Mn", "4c", 0.2466, 0.2713, 0.4968], ["Si", "2b", 0, 0.5335, 0.5]], "relaxed_in": "r²SCAN", "starting_structure": "a calculated one from the Alexandria database"}, "values": {"mean_charges_e": {"Sc": 1.43, "Mn": -0.51, "Si": -1.35}, "charges_of_unlike_sites_e": {"Mn1": -0.45, "Mn2": -0.53}, "mean_basin_volumes_Å3": {"Sc": 11.9, "Mn": 17.7, "Si": 21.7}}, "ground_state": {"method": "r²SCAN", "program": "our DFT code", "energy_above_hull_meV_per_atom": 47, "magnetic_order": "antiferromagnetic"}, "notes_on_the_results": {"notes": ["The remaining notes are on the crystal's structure and ground state.", "The crystal's relaxation began in space group R-3m with 6 atoms in the primitive cell, and didn't keep that symmetry.", "Another structure of this formula, one from the Materials Project in space group P6_3/mmc, lies 8 meV per atom below the crystal.", "A non-collinear magnetic order, of which none was calculated, is likely to be lower.", "Against the structure on which the magnetic orders were first compared, the lowest one's relaxation strains the crystal by up to 2.3% and shifts atoms by up to 0.11 Å."]}, "run_times": {"this_property": ["Our DFT code, r²SCAN single point with Bader charges (12 atoms, 512 k-points, spin-polarised): 57 s on 16 vCPUs (AMD EPYC)."]}}